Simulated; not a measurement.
{"formula": "RhCu3Ga3", "space_group": "P6_3/m", "property": "orbital make-up of the electronic states", "method": {"name": "r²SCAN, with Löwdin's projections of the states", "program": "our DFT code", "known_error": "In our tests on 61 crystals, our DFT code and VASP agreed within 0.05 eV on a centre and 1 point on a share nine times in ten, but another choice of orbitals often changes a share by 10 to 60% of itself, and typically moves a centre by 0.1 eV, or by 0.3 for an early metal's d and 0.7 for a metal's p."}, "notes": ["Our DFT code projects the states on free atoms' orbitals, made orthogonal by Löwdin's method, and our own script averages over energy, so counts and shares are approximate.", "A shell's centre is the mean energy of the middle 80% of its filled states, over all its element's atoms, and its marks are the means around their 10% and 90% points. Its count includes its share of the bonds, so a formally empty shell has one too.", "Energies are from the Fermi level, and states are counted down to −12 eV, or −17 for Ga 4s and Ga 4p. A shell may have gaps between its marks, so its centre is a mean and needn't be a level. Weight in a distant band can pull a mark far out, and the centre too.", "Densities of states are of both spins, and are converged to about 5%, except beside narrow peaks and in dips. Those at the Fermi level are averaged over about 0.1 eV, so beside a steep edge they take in its tail.", "The rest of the states lies in shells that aren't named, such as most elements' outer s, or in no orbital, as between the atoms. Most metals' empty p shells aren't projected on, so their neighbours' counts and shares take in part of that weight."], "structure": {"cell": {"a": 7.161, "c": 4.133}, "sites": [["Rh", "2c", "1/3", "2/3", 0.25], ["Cu", "6h", 0.0503, 0.2277, 0.25], ["Ga", "6h", 0.4513, 0.364, 0.25]], "relaxed_in": "r²SCAN", "starting_structure": "a calculated one from the Alexandria database"}, "values": {"filled_shells": {"Rh 4d": {"electrons_per_atom": 8.4, "centre_eV": -2.85, "lower_mark_eV": -5.2, "upper_mark_eV": -1.2}, "Cu 3d": {"electrons_per_atom": 9.7, "centre_eV": -3.43, "lower_mark_eV": -4.8, "upper_mark_eV": -2.2}, "Ga 4s": {"electrons_per_atom": 1.1, "centre_eV": -7.29, "lower_mark_eV": -10.5, "upper_mark_eV": -1.8}, "Ga 4p": {"electrons_per_atom": 2.3, "centre_eV": -4.42, "lower_mark_eV": -8.9, "upper_mark_eV": -0.8}}, "states_at_the_fermi_level_per_eV_per_atom": 0.36, "mean_states_per_eV_per_atom_in_ranges_from_the_fermi_level": {"−1.5 to 0 eV": 0.35, "−0.3 to 0 eV": 0.38, "0 to 0.3 eV": 0.34, "0 to 1.5 eV": 0.25}, "shares_at_the_fermi_level_percent": {"Ga 4p": 35, "Rh 4d": 26, "Cu 3d": 16, "Ga 4s": 8, "the rest": 15}, "states_at_the_fermi_level_per_eV_per_atom_of_its_element": {"Rh 4d": 0.65, "Cu 3d": 0.13, "Ga 4s": 0.068, "Ga 4p": 0.3}}, "ground_state": {"method": "r²SCAN", "program": "our DFT code", "energy_above_hull_meV_per_atom": 67, "magnetic_order": "none"}, "notes_on_the_results": {"notes": ["Within 1.5 eV of the Fermi level the density of states, per eV and atom and averaged over about 0.1 eV, is highest (0.44) at the lower end of that range. Within 1.5 eV of the Fermi level it is lowest (0.17) at +1.45 eV."]}, "run_times": {"this_property": ["Our DFT code, r²SCAN single point with density of states (14 atoms, 324 k-points, 1,936-point k-mesh for the density of states): 46 s on 16 vCPUs (Intel Xeon)."]}}